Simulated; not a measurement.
{"formula": "CaYTi2O6", "space_group": "Pc", "property": "Bader charges", "method": {"name": "r²SCAN+U (U = 1.4 eV on Ti), with Bader's analysis of the density", "program": "our DFT code", "known_error": "In our tests on over 100 crystals, our DFT code's and VASP's mean charges of an element differed by 0.01 e in the median, and by about 0.3 e at most, in perchlorates, where our DFT code's match a calculation with all the electrons."}, "notes": ["Sites are numbered by element in the order of the structure's list, and are given only where an element's atoms differ by 0.05 e or more.", "A Bader charge is not an oxidation state: in a salt it's usually smaller, and in an alloy it also counts how the atoms share the space.", "Our own script averages the atoms' charges, and gives any maximum of the density on a bond between two like atoms of a non-metal or metalloid to those atoms.", "The remaining notes are on the crystal's structure and ground state.", "r²SCAN+U can choose the wrong magnetic order, or give one to a crystal that really has none.", "A U can give moments to a compound with one d electron that really has none, as it does the metal SrVO₃, and VO₂, whose ions really pair.", "With a U, an order of the d orbitals can distort a crystal far more than it really does."], "structure": {"cell": {"a": 5.351, "b": 5.531, "c": 9.344, "beta": 124.41}, "sites": [["Ca", "2a", 0, 0.1986, 0], ["Y", "2a", 0.4732, 0.3139, 0.4991], ["Ti", "2a", 0.2382, 0.2454, 0.7498], ["Ti", "2a", 0.7368, 0.2457, 0.2486], ["O", "2a", 0.1107, 0.0489, 0.3051], ["O", "2a", 0.3872, 0.4652, 0.1973], ["O", "2a", 0.4917, 0.0532, 0.6948], ["O", "2a", 0.5712, 0.2847, 0.9922], ["O", "2a", 0.8877, 0.2179, 0.506], ["O", "2a", 0.9934, 0.4589, 0.7978]], "relaxed_in": "r²SCAN+U (U = 1.4 eV on Ti)", "starting_structure": "a calculated one from the Materials Project"}, "values": {"mean_charges_e": {"Ca": 1.59, "Y": 2.23, "Ti": 2.21, "O": -1.37}, "charges_of_unlike_sites_e": {"Ti1": 2.34, "Ti2": 2.09}, "mean_basin_volumes_Å3": {"Ca": 11.3, "Y": 12.2, "Ti": 7.2, "O": 12.7}}, "ground_state": {"method": "r²SCAN+U", "program": "our DFT code", "energy_above_hull_meV_per_atom": 1, "magnetic_order": "ferromagnetic"}, "notes_on_the_results": {"notes": ["The remaining notes are on the crystal's structure and ground state.", "The crystal's relaxation began in space group Pmn2_1 with 20 atoms in the primitive cell, and didn't keep that symmetry."]}, "run_times": {"this_property": ["Our DFT code, r²SCAN+U single point with Bader charges (20 atoms, 180 k-points, spin-polarised): 73 s on 16 vCPUs (AMD EPYC)."]}}